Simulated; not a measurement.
{"formula": "Sr2MnTaO6", "space_group": "C2/m", "property": "refractive index and optical absorption", "method": {"name": "r²SCAN+U by independent particles, moved to HSE06's gap, without excitons, local fields, phonons or spin–orbit coupling", "program": "dft", "known_error": "We have no test on magnets, and in our tests on 54 other crystals with direct gaps over 1.2 eV, it missed the refractive index measured below the gap by 3% on average."}, "notes": ["The onsets share the error of HSE06's gap. In our tests on 44 magnetic insulators of 3d metals, HSE06 missed the measured gap, mostly an edge of absorption, by 0.7 eV on average, and was usually too wide.", "The remaining notes are on the crystal's structure and ground state.", "In our tests on oxides, the gap in r²SCAN with a U missed measured ones by 0.5 eV on average, and was about as often too wide as too narrow.", "r²SCAN+U can choose the wrong magnetic order, or give one to a crystal that really has none.", "With a U, an order of the d orbitals can distort a crystal far more than it really does."], "caution": "Some of these results are doubtful; see the notes after them.", "structure": {"cell": {"a": 9.932, "b": 5.487, "c": 5.512, "beta": 123.24}, "sites": [["Sr", "4i", 0.251, 0, 0.758], ["Mn", "2a", 0, 0, 0], ["Ta", "2d", 0, 0.5, 0.5], ["O", "4i", 0.2658, 0, 0.3173], ["O", "8j", 0.027, 0.2462, 0.7808]], "relaxed_in": "r²SCAN+U (U = 1.7 eV on Mn)", "starting_structure": "a calculated one from the Materials Project"}, "values": {"refractive_index_at_long_wavelengths": 2.07, "electronic_permittivity": 4.27, "refractive_index_at_589_nm": 2.13, "refractive_index_at_589_nm_by_polarisation": {"nearly perpendicular to the bc plane": 2.03, "at 3° from b": 2.17, "at 8° from c": 2.19}, "birefringence_at_long_wavelengths": 0.126, "birefringence_at_589_nm": 0.16, "abbe_number": null, "onset_of_direct_absorption_at_1_per_μm_eV": 2.93, "onset_above_band_gap_eV": 0.44, "onset_of_direct_absorption_at_10_per_μm_eV": 4.58, "direct_absorption_at_589_nm_per_μm": 0, "efficiency_of_an_ideal_solar_cell_0.5_μm_thick_by_direct_absorption_percent": 4.5}, "ground_state": {"method": "r²SCAN+U", "program": "dft", "energy_above_hull_meV_per_atom": 0, "magnetic_order": "antiferromagnetic"}, "notes_on_the_results": {"notes": ["Every transition is moved up by 1.57 eV, which makes the least direct gap 2.84 eV, as in HSE06. The band gap in HSE06 is 2.49 eV, and without phonons nothing is absorbed between the two.", "The transition across r²SCAN+U's least direct gap is forbidden or nearly so: its Kane energy 2|p|²/m is under 0.01 eV. The first transition at that point whose mean Kane energy is 1 eV or more lies 1.73 eV higher.", "Some polarisation reaches 1 per μm at 2.91 eV, and at 3.32 eV all of them do, a spread of 0.41 eV. The first polarisation lies at 13° from c and the last perpendicular to the bc plane, 90° apart.", "Up to 10 eV, the mean ε₂, smoothed by 0.1 eV, has peaks of 0.66 at 3.4 eV, 1.3 at 5.1 eV and 6.5 at 7.8 eV.", "The mean index rises by 0.0566 from 656 to 486 nm, for an Abbe number of 19.9, which doesn't count, since with phonons the crystal would absorb some of that light across its indirect gap.", "Sunlight (AM1.5G) offers 6.3 mA/cm² above the band gap of 2.49 eV, of which a film 500 nm thick on a mirror, with no reflection at its front, absorbs 2.3 by direct transitions. With only the radiative loss of a perfect absorber with that gap, a film's efficiency would be 4.5%. With so indirect a gap a real film also absorbs with a phonon's help, as silicon does, and could be far more efficient. That is as uncertain as the absorption near the edge.", "The shift exceeds the gap that it corrects, so the strength of the absorption near the edge is uncertain. Where that absorption is strong, the index is uncertain too, even at long wavelengths. In a magnet one shift for all transitions is crude, and those within an ion's own shell, which colour many such crystals, are missing.", "The remaining notes are on the crystal's structure and ground state.", "The crystal's relaxation began in space group Fm-3m with 10 atoms in the primitive cell, and didn't keep that symmetry."]}, "run_times": {"this_property": ["HSE06 single point (20 atoms, 32 k-points, spin-polarised): 47 s on 16 vCPUs (Intel Xeon).", "r²SCAN+U single point with independent-particle optics (20 atoms, 192 k-points, 181 bands, k·p interpolation between the k-points, spin-polarised): 3.2 min on 16 vCPUs (Intel Xeon).", "r²SCAN+U single point with independent-particle optics (20 atoms, 192 k-points, 1 k-point for the optics, 66 empty bands, spin-polarised): 1.8 min on 16 vCPUs (Intel Xeon).", "Together these used 93 vCPU-minutes."]}}